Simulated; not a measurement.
{"property": "adsorption energy", "adsorbate": "CHF3", "adsorbate_name": "trifluoromethane", "adsorbate_formula": "CHF3", "surface": "bare RuAl(110)", "series": ["Adsorption of the fluoromethanes on bare RuAl(110), changing the number of F", "Adsorption of compounds of C on bare RuAl(110), changing the ligands", "Adsorption of CHF3 on bare silicides and aluminides, changing the compound"], "definition": "The energy of the slab with one adsorbate, less those of the relaxed clean slab and the free adsorbate, so that a negative one means binding. It has no zero-point, thermal or spin–orbit term.", "method": "Plane-wave PAW DFT, with a dipole correction and Gaussian smearing of 0.2 eV, extrapolated to none. r²SCAN+rVV10 relaxed the slabs at a cutoff of 570 eV with a shifted 2×2 mesh, and their energies are single points with a Γ-centred 3×3 mesh. rev-vdW-DF2 and vdW-DF2 each relaxed the lowest structure and its references again, with no search of its own (so a looser form may be lower in it) and with the slab scaled to its own lattice, at 510 eV (570 for vdW-DF2). The free adsorbate is in a box, at Γ with 0.01 eV of smearing. The DFT code's cutoffs are the middle of a smooth edge, and its single points have its search for lower electronic states. The slab's runs have no spin, though r²SCAN+rVV10 would lower the clean one's free energy at this smearing by 0.04 eV by making it magnetic, which is probably an artefact.", "slab": "The slab was cut from the bulk crystal, with 4 atomic layers. The lowest 2 are held at the bulk's places. Its cell has 32 Ru and 32 Al, and one adsorbate on one side, which is 1.00 per nm².", "search": "The learned potential PET-MAD with D3 and another learned potential proposed poses from 208 starts and 48 further moves. DFT took a few steps in 10 trials, and went on to relax 4. The search was for the whole molecule, and didn't look for its reactions, whose products may lie much lower. Starts were put in contact, so a barrier may lie between the gas and a structure here.", "known_errors": "Against 16 measured energies of NH₃ and small organic molecules on Cu, Ag, Au and Pt, r²SCAN+rVV10 failed our check. It missed them by 0.22 eV on average (31% of their mean), always binding too strongly, and changes between like cases by 0.22 eV (42%). The other methods' errors in the energies were 11% in rev-vdW-DF2, 34% in vdW-DF2 and 55% in RPBE (4 cases). None of those adsorbates had F. Against the RPA on its own structures, on Cu, Ru, Mo and TiN, r²SCAN+rVV10 bound molecules more strongly by 0.42 eV on average (44%, in 38 cases), and atoms and radicals by 0.45 eV (12%, in 17). rev-vdW-DF2 did so by 21% and 13%. In 70 random cases, two searches that were at least as thorough as this one differed by over 0.05 eV in five (by up to 1.2 eV, or about 50%), and in a sixth only one of them found a minimum with the molecule whole. So a lower structure is missed in a few per cent or more. In 25 cases, 1.3 to 2 times the area moved the energy by 0.02 eV on average (1%), and 0.19 at most. On ten metallic faces two more held layers moved CO's and O's energies by 0.06 eV on average (2%), and by 0.13 at most.", "adsorption_energy_eV": {"r²SCAN+rVV10": -0.28, "rev-vdW-DF2": -0.19, "vdW-DF2": -0.19}, "agreement": "The 3 functionals agree on the sign. They span 0.09 eV, or 32% of r²SCAN+rVV10's value.", "in_r²SCAN+rVV10": {"geometry": {"about": "A bond here is a distance within 0.4 Å of the sum of two covalent radii, or 0.3 Å with H, and a partial one within about 0.7 Å.", "binding": "Its F is near enough to the surface's Ru for a long or partial bond.", "bonds_to_the_surface": {"adsorbate F (which had bonds to 1 C) to surface Ru": {"ang": [2.72], "bond_index_ICOBI": [0.04]}}, "height_of_its_lowest_F_over_the_outermost_Al_and_Ru_ang": 2.75, "its_most_changed_bonds_free_and_adsorbed_ang": {"C–F": [[1.338, 1.357], [1.339, 1.331], [1.338, 1.334]], "C–H": [[1.091, 1.095]]}, "largest_move_in_the_slab_but_for_H_ang": {"Ru": 0.04}, "shortest_distance_to_its_periodic_images_ang": 8.32}, "parts_of_the_energy_eV": {"straining_the_slab": 0.0, "straining_the_adsorbate": 0.01, "joining_the_two_in_those_shapes": -0.29}, "rVV10's_term_within_the_whole_eV": -0.17, "bader_charges_e": {"net_on_the_adsorbate's_atoms": -0.05, "at_its_closest_bonds_before_and_after": {"adsorbate F (which had bonds to 1 C)": [-0.67, -0.69], "surface Ru": [-1.84, -1.75]}}, "dipole_of_the_free_adsorbate_debye": 1.56, "work_function_clean_and_covered_eV": [4.82, 4.9], "d_band_centre_of_the_clean_site_from_the_fermi_level_eV": {"Ru": -0.92}, "vibrations": {"about": "Harmonic and unscaled. The slab is fixed. Modes against the surface are rough, and those under 100 cm⁻¹ aren't listed.", "free_per_cm": [3102, 1376, 1375, 1133, 1128, 1125, 696, 503, 503], "adsorbed_per_cm": [3043, 1369, 1344, 1147, 1129, 1050, 691, 504, 498], "change_of_zero_point_energy_on_adsorption_eV": 0.01}, "other_relaxed_structures": [{"binding": "No atom of it is within bonding distance of the surface, and it has no ordinary hydrogen bond.", "energy_from_the_same_zero_eV": -0.27}, {"binding": "Its H is near enough to the surface's Ru for a long or partial bond.", "closest_bonds": ["adsorbate H (which had bonds to 1 C) to surface Ru, 2.27 Å"], "energy_from_the_same_zero_eV": -0.25}], "structure": {"about": "In Å, from the slab's nearest atom, with z along the outward normal.", "cell_ang": [[11.907, 0.0, 0.0], [-5.954, 8.42, 0.0], [0.0, 0.0, 23.0]], "adsorbate": ["C 1.23 -0.26 3.33", "H 2.07 0.08 2.72", "F 1.26 -1.59 3.50", "F 0.06 0.05 2.71", "F 1.22 0.32 4.53"], "nearest_atoms_of_the_slab": ["Ru 0.00 0.00 0.00", "Ru 2.98 0.00 -0.05", "Al 1.49 2.11 -0.05", "Al 1.49 -2.11 -0.05", "Al -1.49 2.11 -0.04", "Al -1.49 -2.10 -0.04", "Ru -2.99 0.00 -0.05", "Al 4.46 2.11 -0.04", "Al 4.46 -2.10 -0.04", "Ru 0.00 -4.21 -0.04"]}}, "as_the_other_functionals_relaxed_it": {"rev-vdW-DF2": {"lattice_longer_by_percent": 0.5, "binding": "No atom of it is within bonding distance of the surface, and it has no ordinary hydrogen bond.", "distance_from_its_H_to_Ru_ang": 2.8}, "vdW-DF2": {"lattice_longer_by_percent": 2.7, "binding": "No atom of it is within bonding distance of the surface, and it has no ordinary hydrogen bond.", "distance_from_its_F_to_Ru_ang": 3.3}}, "orbital_levels_from_the_vacuum_eV": {"about": "An empty level within 1.2 eV of the vacuum is left out.", "r²SCAN+rVV10": {"free_adsorbate": {"highest_filled": -9.95}}}, "runs_below": "They are those on the slab with its adsorbate, and any that ran out of memory. The references' had like inputs, and are left out with their warnings. The first steps were stopped after six on purpose, which the DFT code can call a failure.", "run_times": ["relaxations with a learned potential, and not DFT (69 atoms): 22 s on one shared H100.", "search for poses with the learned potential PET-MAD-S 1.6.0 and D3 (69 atoms): 638 s on 16 vCPUs (AMD EPYC).", "r²SCAN+rVV10 first steps from several poses in the DFT code, 3 runs (69 atoms): 183 to 435 s each on 8 vCPUs (AMD EPYC).", "r²SCAN+rVV10 relaxation, 3 runs (69 atoms): 34 to 417 s each on 8 vCPUs (AMD EPYC, Intel Xeon).", "r²SCAN+rVV10 forces at displaced structures, for vibrations, in the DFT code (69 atoms): 1,511 s on 8 vCPUs (AMD EPYC).", "r²SCAN+rVV10 single point, 3 runs (69 atoms): 180 to 780 s each on 8 vCPUs (AMD EPYC, Intel Xeon).", "rev-vdW-DF2 relaxation (69 atoms): 165 s on 8 vCPUs (AMD EPYC).", "rev-vdW-DF2 single point (69 atoms): 61 s on 8 vCPUs (AMD EPYC).", "vdW-DF2 relaxation (69 atoms): 217 s on 8 vCPUs (AMD EPYC).", "vdW-DF2 single point (69 atoms): 113 s on 8 vCPUs (Intel Xeon)."]}